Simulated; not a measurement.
{"material": "amorphous Nb₆₁Zr₃₉ oxide", "family": "optical oxide films and glasses", "design": {"base": "Nb", "second": "Zr", "second_percent": 39, "third": null, "third_percent": 0, "fourth": null, "fourth_percent": 0}, "nominal_atomic_percent": {"Nb": 18.46, "O": 69.74, "Zr": 11.8}, "method": "One cell of this glass, which learned potentials quenched from the melt and DFT then relaxed. One cell's values scatter about the glass's. Springs kept the hot anions from pairing. So fast a quench leaves more disorder than a real glass has, and the composition may really crystallise or unmix. VASP then calculated the cells in r²SCAN+rVV10 at one k-point, without spin. A cell counts as relaxed if no force is over 0.15 eV/Å. A learned potential proposes how the ions follow a strain or a field, and directions in which it slides are pinned. That can leave one cell's modulus a fifth too high. The moduli are Voigt's averages, an upper bound. Neighbours are counted within 1.32 times the cation's usual distance to its three nearest anions, and their means are over the cations. The mean bond length averages each kind of bond's median. The formation energy is from the elements' crystals and molecules, whose runs had their own cutoff and k-meshes, with no correction. The electrons' responses are plain r²SCAN's. The spectrum is of independent electrons on a finer mesh, with the empty bands raised by HSE06's shift. Tauc's line is fitted where α is 30,000 to 200,000 per cm, and no gap is given where it ends well below the cells' lowest transitions. The index is at 633 nm, from ε∞ in a finite field, with that spectrum's dispersion.", "check_against_measurements": {"summary": "Against measurements on dense films and bulk glasses of oxides and oxynitrides, this method's mean error, and its root-mean-square error in a change, were: density 1% low and 5% (45 cases); Young's modulus 18% low and 21% (29 cases); index 1% high and 3% (34 cases); dielectric constant κ 3% low and 37% (76 cases); Tauc gap 13% low and 23% (31 cases, and 1 with no value). Over amorphous materials of all sorts, they were 1% high and 2% for 50 bond lengths, and 1% high and 13% for 53 coordination numbers. No formation energy or thermal conductivity was compared.", "properties": {"density": {"bar": "met", "least_change_taken_as_resolved": "12%"}, "Young's modulus": {"bar": "missed, with an error in a change of 21% (23% among films), against a bar of 11% and 64% for predicting no change", "least_change_taken_as_resolved": "26%"}, "refractive index": {"bar": "missed, with an error in a change of 4.1% among films, against a bar of 3.5% and 19% for predicting no change", "least_change_taken_as_resolved": "7%"}, "dielectric constant κ": {"bar": "missed, with an error in a change of 37% (45% among films), against a bar of 15% and 90% for predicting no change", "least_change_taken_as_resolved": "57%"}, "Tauc gap": {"bar": "missed, with an error in a change of 23%, against a bar of 9% and 39% for predicting no change", "least_change_taken_as_resolved": "26%"}, "mean bond length": {"bar": "missed, with an error in a change of 2.7% among films, against a bar of 2% and 22% for predicting no change", "least_change_taken_as_resolved": "4%"}, "mean coordination number": {"bar": "missed, with an error in a change of 13% (15% among films), against a bar of 10% and 69% for predicting no change", "least_change_taken_as_resolved": "17%"}}}, "known_limit": "In the comparison with measurements, five of nine films with much La or Zr had a calculated κ of 1.6 to 1.8 times the measured one, though two of LaLuO₃ had a third too little. So a rise in κ that comes from adding either may not be real.", "atoms_in_the_cell": {"Nb": 18, "O": 67, "Zr": 11}, "density_g_per_cm3": 4.683, "youngs_modulus_gpa": 84.706, "mean_coordination": 6.069, "mean_bond_length_angstrom": 2.036, "formation_energy_ev_per_atom": -3.118, "bulk_modulus_gpa": 60.724, "shear_modulus_gpa": 33.414, "failures": [], "structure_from_the_learned_potential": {"cubic_cell_side_angstrom": 11.148, "positions_angstrom": {"Nb": [[1.657, 3.649, 3.633], [7.438, 2.973, 0.994], [10.223, 8.289, 3.133], [2.304, 7.377, 0.017], [9.431, 10.474, 6.022], [2.44, 1.994, 8.986], [10.979, 5.771, 5.797], [2.245, 9.889, 2.069], [0.726, 11.091, 10.781], [10.787, 8.353, 8.54], [7.737, 1.461, 4.476], [6.948, 9.332, 3.942], [6.81, 4.427, 9.044], [2.861, 1.049, 5.639], [7.856, 7.365, 10.716], [5.028, 3.632, 3.71], [1.505, 8.954, 5.36], [4.727, 7.111, 8.404]], "O": [[0.587, 4.073, 2.201], [7.965, 1.827, 2.674], [0.469, 4.407, 7.129], [10.837, 9.853, 9.684], [5.956, 3.252, 10.954], [3.341, 3.456, 2.731], [1.198, 6.996, 5.269], [6.651, 7.621, 8.864], [9.167, 3.771, 0.961], [9.346, 8.978, 7.234], [1.255, 2.089, 4.666], [10.914, 4.163, 4.794], [2.754, 5.81, 10.375], [7.051, 8.825, 5.929], [4.949, 10.388, 10.981], [0.12, 6.681, 7.591], [11.07, 4.686, 10.304], [5.193, 5.408, 9.129], [10.808, 0.427, 6.339], [4.044, 0.229, 6.847], [7.32, 1.12, 0.339], [1.071, 1.925, 10.325], [6.394, 2.734, 4.777], [3.4, 8.167, 1.447], [6.29, 3.821, 2.32], [6.194, 11.052, 4.703], [2.511, 3.774, 8.853], [7.612, 5.48, 10.468], [10.092, 9.59, 1.767], [8.401, 8.145, 3.563], [7.659, 5.281, 7.666], [2.367, 4.864, 4.827], [6.289, 7.624, 0.548], [2.991, 6.361, 7.587], [7.895, 0.241, 6.651], [2.153, 10.717, 4.718], [7.031, 10.089, 2.108], [10.36, 2.436, 8.234], [8.139, 9.375, 10.72], [10.503, 6.469, 3.095], [6.197, 2.82, 8.227], [0.974, 6.696, 1.078], [3.29, 8.35, 5.269], [4.9, 5.261, 4.444], [3.896, 10.49, 2.437], [0.988, 9.138, 7.126], [6.072, 10.995, 8.66], [4.753, 9.054, 7.656], [9.232, 6.975, 0.784], [1.313, 0.305, 1.468], [3.967, 2.197, 4.811], [5.353, 6.742, 6.645], [8.138, 2.886, 9.892], [3.717, 8.237, 9.75], [10.088, 0.816, 11.074], [9.268, 6.431, 5.888], [0.962, 7.481, 9.676], [5.521, 8.409, 3.392], [4.132, 1.443, 9.53], [1.21, 8.799, 3.224], [8.712, 10.774, 4.244], [9.137, 2.283, 5.324], [2.118, 11.021, 9.364], [10.592, 9.076, 4.889], [1.657, 9.413, 0.23], [9.187, 7.38, 9.033], [1.851, 1.792, 7.145]], "Zr": [[6.23, 1.544, 9.728], [4.091, 10.24, 9.226], [5.97, 10.466, 6.718], [3.546, 6.413, 5.617], [5.262, 9.147, 1.358], [1.322, 5.487, 8.831], [10.556, 5.42, 1.189], [10.946, 2.569, 6.285], [10.154, 2.807, 10.101], [7.881, 7.285, 7.23], [8.612, 10.67, 0.852]]}}, "structure_relaxed_by_dft": {"cubic_cell_side_angstrom": 10.994, "positions_angstrom": {"Nb": [[1.846, 3.592, 3.536], [7.437, 2.875, 1.003], [10.211, 7.995, 2.69], [2.164, 7.361, 0.126], [9.394, 10.139, 5.69], [2.032, 1.969, 8.777], [10.694, 5.707, 5.596], [2.217, 9.909, 2.225], [0.589, 10.944, 10.81], [10.553, 8.332, 8.421], [7.624, 1.384, 4.517], [6.791, 9.093, 3.754], [6.753, 4.301, 9.116], [2.872, 0.956, 5.344], [7.762, 7.335, 10.67], [5.09, 3.719, 3.632], [1.487, 8.684, 5.19], [4.655, 7.007, 8.532]], "O": [[0.904, 4.235, 2.095], [7.879, 1.658, 2.592], [0.222, 4.362, 7.008], [10.532, 9.77, 9.604], [5.89, 3.186, 10.901], [3.508, 3.564, 2.544], [1.293, 6.752, 5.207], [6.574, 7.584, 8.861], [9.238, 3.581, 1.079], [9.093, 8.826, 7.082], [1.279, 1.965, 4.389], [10.977, 4.061, 4.632], [2.557, 5.752, 10.404], [6.893, 8.596, 5.716], [4.83, 10.515, 10.659], [10.984, 6.644, 7.395], [10.884, 4.699, 10.195], [5.139, 5.369, 9.273], [10.689, 0.331, 6.036], [3.89, 0.057, 6.644], [7.186, 1.06, 0.299], [1.091, 1.904, 10.489], [6.34, 2.699, 4.748], [3.293, 8.104, 1.534], [6.422, 3.85, 2.334], [6.034, 10.847, 4.574], [2.301, 3.743, 8.697], [7.608, 5.387, 10.568], [10.239, 9.593, 1.55], [8.342, 8.179, 3.161], [7.609, 5.136, 7.725], [2.64, 4.615, 4.872], [6.088, 7.479, 0.491], [2.985, 6.294, 7.594], [7.831, 0.194, 6.294], [2.144, 10.449, 4.366], [6.655, 10.101, 2.068], [10.833, 2.17, 8.256], [8.028, 9.252, 10.963], [10.333, 6.191, 3.262], [6.044, 2.772, 8.299], [0.663, 6.981, 1.179], [3.322, 8.205, 5.221], [5.08, 5.357, 4.38], [3.909, 10.5, 2.302], [0.876, 9.044, 6.913], [5.939, 10.941, 8.388], [4.627, 8.857, 7.592], [9.167, 6.972, 1.032], [1.247, 0.42, 1.651], [3.961, 2.122, 4.531], [5.422, 6.557, 6.746], [8.16, 2.918, 9.817], [3.68, 8.205, 9.812], [9.854, 0.888, 0.107], [8.945, 6.251, 5.718], [0.972, 7.496, 9.485], [5.409, 8.151, 3.163], [3.8, 1.422, 9.166], [1.189, 8.498, 3.154], [8.625, 10.616, 3.927], [9.039, 2.297, 5.274], [1.833, 10.862, 9.189], [10.384, 8.742, 4.656], [1.686, 9.426, 0.327], [9.041, 7.324, 9.03], [1.909, 1.783, 6.796]], "Zr": [[5.805, 1.4, 9.777], [3.825, 10.175, 8.936], [5.872, 10.235, 6.546], [3.656, 6.285, 5.627], [5.1, 9.098, 1.142], [1.213, 5.491, 8.666], [10.387, 5.275, 1.237], [10.914, 2.484, 6.083], [10.118, 2.759, 10.041], [7.626, 7.078, 7.114], [8.49, 10.662, 1.273]]}}, "run_times": ["melt and quench on the learned potential PET-MAD-S 1.6 (with VASP's single points, to correct its pressure), 6 runs (96 to 99 atoms): 4,766 to 8,952 s each on 4 vCPUs (AMD EPYC).", "r²SCAN+rVV10 relaxation in VASP, 6 runs (96 to 99 atoms): 384 to 1,068 s each on 16 vCPUs (AMD EPYC, Intel Xeon).", "r²SCAN response to a field in VASP, 4 runs (96 to 99 atoms): 1,872 to 4,065 s each on 16 vCPUs (AMD EPYC, Intel Xeon).", "r²SCAN+rVV10 force constants in VASP, 4 runs (96 to 99 atoms): 506 to 781 s each on 16 vCPUs (AMD EPYC).", "r²SCAN+rVV10 elastic constants in VASP, 6 runs (96 to 99 atoms): 842 to 1,582 s each on 16 vCPUs (AMD EPYC, Intel Xeon).", "HSE06 levels in VASP, 4 runs (96 to 99 atoms): 172 to 294 s each on 16 vCPUs (AMD EPYC, Intel Xeon).", "r²SCAN optical spectrum in VASP, 4 runs (96 to 99 atoms): 687 to 1,257 s each on 16 vCPUs (AMD EPYC, Intel Xeon)."]}